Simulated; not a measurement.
{"formula": "RbPbCuCl4", "space_group": "P2_1/m", "property": "electric field gradients and quadrupole couplings", "method": {"name": "r²SCAN+rVV10", "program": "dft", "known_error": "In our tests on 74 crystals, 83 quadrupole couplings of various elements lay typically 10% from the measured ones, and within 25% four times in five, though small ones can be far off."}, "notes": ["The gradients are for atoms at rest. Vzz is the tensor's principal value of largest size. A coupling is the size of eQVzz/h, for the isotope's tabulated quadrupole moment Q (Stone, IAEA, INDC(NDS)-0833, 2021). A site's number counts its element's sites in the structure's order.", "Spin–orbit coupling is left out, which can move the gradients at and beside Pb. In our tests it moved some heavy elements' by next to nothing, and Bi's in Bi₂Se₃ by over half.", "We haven't compared a gradient at Pb with measurement, so the known error doesn't cover it.", "The remaining notes are on the crystal's structure and ground state.", "r²SCAN binds monovalent Cu in halides too weakly against divalent Cu and the metal, by 0.3 to 0.5 eV for each Cu atom in our tests against measurement. So it makes the real CuCl, CuBr and CuI unstable, and halides with less Cu too stable.", "r²SCAN+rVV10 puts Cu's and Ag's filled d levels too high, so such a compound's gap is typically 1 to 2 eV too narrow, and can close.", "With spin–orbit coupling a gap in r²SCAN+rVV10 is usually too narrow, so it needn't be nearer the real one than the gap without."], "caution": "Some of these results are doubtful; see the notes after them.", "values": {"sites": {"Rb": {"Vzz_1e21_V_per_m2": -2.47, "asymmetry": 0.1, "isotope": "87Rb", "quadrupole_coupling_size_MHz": 7.99, "highest_NQR_line_MHz": 4.0}, "Pb": {"Vzz_1e21_V_per_m2": 14.4, "asymmetry": 0.46}, "Cu": {"Vzz_1e21_V_per_m2": 3.04, "asymmetry": 0.99, "isotope": "63Cu", "quadrupole_coupling_size_MHz": 16.2, "highest_NQR_line_MHz": 9.31}, "Cl1": {"Vzz_1e21_V_per_m2": 8.96, "asymmetry": 0.27, "isotope": "35Cl", "quadrupole_coupling_size_MHz": 17.7, "highest_NQR_line_MHz": 8.96}, "Cl2": {"Vzz_1e21_V_per_m2": 7.2, "asymmetry": 0.16, "isotope": "35Cl", "quadrupole_coupling_size_MHz": 14.2, "highest_NQR_line_MHz": 7.14}, "Cl3": {"Vzz_1e21_V_per_m2": 1.52, "asymmetry": 0.57, "isotope": "35Cl", "quadrupole_coupling_size_MHz": 3.01, "highest_NQR_line_MHz": 1.58}}}, "structure": {"cell": {"a": 6.218, "b": 6.873, "c": 9.192, "beta": 111.85}, "sites": [["Rb", "2e", 0.2578, 0.25, 0.4426], ["Pb", "2e", 0.2776, 0.25, 0.9483], ["Cu", "2e", 0.7671, 0.25, 0.823], ["Cl", "2e", 0.8782, 0.25, 0.6209], ["Cl", "2e", 0.9172, 0.25, 0.0849], ["Cl", "4f", 0.4802, 0.5048, 0.7766]], "relaxed_in": "r²SCAN+rVV10", "starting_structure": "a calculated one from the Alexandria database"}, "ground_state": {"method": "r²SCAN+rVV10", "program": "dft", "energy_above_hull_meV_per_atom": 29, "magnetic_order": "none"}, "notes_on_the_results": {"notes": ["By Löwdin's projections, Cu's d orbitals hold 9.81 electrons, and dxy + dx²−y² − (dxz + dyz)/2 − dz² is +0.01, with z along the axis of Vzz. These counts move charge from anions to cations, so they compare only between sites with like neighbours, and to about 0.03 electron. A positive imbalance makes Vzz more positive, but uneven p orbitals, which aren't counted, often outweigh it.", "Where the asymmetry is near 1, Vzz's sign and axis say little."]}, "run_times": {"this_property": ["r²SCAN+rVV10 single point with electric field gradients (14 atoms, 120 k-points): 8 s on 16 vCPUs (AMD EPYC).", "r²SCAN+rVV10 single point (14 atoms, 120 k-points): 10 s on 16 vCPUs (AMD EPYC).", "Together these used 4.8 vCPU-minutes."]}}